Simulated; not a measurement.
{"formula": "Ca4Si3O9(OH)2", "space_group": "Ama2", "property": "effective masses", "method": {"name": "r²SCAN without spin–orbit coupling or phonons, as the bare bands' conductivity masses, averaged over each edge's carriers at 300 K", "program": "The DFT code and BoltzTraP2 26.3.1", "known_error": "We have no test on bands as narrow as its holes', whose masses depend strongly on the functional, and whose real carriers often hop as small polarons, while in our tests the electrons' masses of 12 semiconductors were 8% off HSE06's."}, "notes": ["A carrier's mass is the harmonic mean over directions.", "The distance to the next band is the least at one k-point, among the states within 0.1 eV of the edge.", "A density-of-states mass gives the effective density of states at 300 K, and can lie under the conductivity mass where a band isn't parabolic.", "Values are capped at 50 mₑ. A heavier mass is only rough, and the interpolation's noise can make it far too light.", "The remaining notes are on the crystal's structure and ground state.", "The gap in r²SCAN is typically 20 to 30% too narrow, by our tests."], "values": {"electron_mass_mₑ": 0.52, "electron_masses_by_direction_mₑ": {"along a": 0.5, "along c": 0.51, "along b": 0.54}, "electron_density_of_states_mass_mₑ": 0.51, "effective_density_of_conduction_states_at_300_K_per_cm3": 9.2e+18, "conduction_bottom_at": "Γ", "distance_to_the_next_conduction_band_eV": 0.28, "hole_mass_mₑ": 45, "hole_masses_by_direction_mₑ": {"along b": 35, "along c": 39, "along a": "over 50"}, "hole_density_of_states_mass_mₑ": 18, "effective_density_of_valence_states_at_300_K_per_cm3": 2e+21, "valence_top_at": "Γ", "distance_to_the_next_valence_band_eV": 0.0}, "structure": {"cell": {"a": 20.533, "b": 10.349, "c": 9.094}, "sites": [["Ca", "4a", 0, 0, 0], ["Ca", "4a", 0, 0, 0.4074], ["Ca", "4b", 0.25, 0.1166, 0.5203], ["Ca", "4b", 0.25, 0.3346, 0.2336], ["Ca", "8c", 0.1371, 0.0938, 0.2232], ["Ca", "8c", 0.1466, 0.0984, 0.8458], ["H", "4b", 0.25, 0.0085, 0.9991], ["H", "4b", 0.25, 0.4539, 0.7548], ["H", "8c", 0.1511, 0.3378, 0.7664], ["Si", "8c", 0.0037, 0.2136, 0.6908], ["Si", "8c", 0.1261, 0.3013, 0.5328], ["Si", "8c", 0.1269, 0.3831, 0.0431], ["O", "4b", 0.25, 0.0138, 0.8933], ["O", "4b", 0.25, 0.0462, 0.2703], ["O", "8c", 0.0252, 0.142, 0.2128], ["O", "8c", 0.0367, 0.1472, 0.8301], ["O", "8c", 0.0534, 0.3822, 0.121], ["O", "8c", 0.0585, 0.2168, 0.5532], ["O", "8c", 0.1101, 0.453, 0.5224], ["O", "8c", 0.1114, 0.4309, 0.8772], ["O", "8c", 0.1622, 0.2436, 0.0501], ["O", "8c", 0.1698, 0.2428, 0.4025], ["O", "8c", 0.1698, 0.2793, 0.6873], ["O", "8c", 0.1736, 0.4836, 0.1316]], "relaxed_in": "r²SCAN", "starting_structure": "a measured one from the Crystallography Open Database"}, "ground_state": {"method": "r²SCAN", "program": "dft", "energy_above_hull_meV_per_atom": 1, "magnetic_order": "none"}, "notes_on_the_results": {"notes": ["Holes, whose edge lies at Γ: 34.6 mₑ along b, 39.1 along c and 83 along a, with a harmonic mean of 45.1. Their density-of-states mass, with all bands and valleys, is 18.2 mₑ. At the edge's own wavevector, the next band lies 0.01 eV lower. Among the states within 0.1 eV of the edge, that vertical distance falls to zero."]}, "run_times": {"this_property": ["r²SCAN single point with band energies, 6 runs (80 atoms, 16 k-points): from 66 s (bands at 18 k-points) to 12 min (bands at 320 k-points) on 16 vCPUs (Intel Xeon), summing to 30 min.", "BoltzTraP2, band interpolation and Boltzmann transport (80 atoms, 18 bands, 253 irreducible k-points): 8 s on 4 vCPUs (AMD EPYC).", "Together these used 8.0 vCPU-hours."]}}